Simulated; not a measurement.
{"formula": "TaRh5Zn4", "space_group": "P4/mmm", "property": "Bader charges", "method": {"name": "r²SCAN, with Bader's analysis of the density", "program": "our DFT code", "known_error": "In our tests on over 100 crystals, our DFT code's and VASP's mean charges of an element differed by 0.01 e in the median, and by about 0.3 e at most, in perchlorates, where our DFT code's match a calculation with all the electrons."}, "notes": ["Sites are numbered by element in the order of the structure's list, and are given only where an element's atoms differ by 0.05 e or more.", "A Bader charge is not an oxidation state: in a salt it's usually smaller, and in an alloy it also counts how the atoms share the space.", "Our own script averages the atoms' charges, and gives any maximum of the density on a bond between two like atoms of a non-metal or metalloid to those atoms.", "Electrons between the atoms, as in an electride, count as an atom's unless the density has a maximum there.", "The values leave out spin–orbit coupling."], "structure": {"cell": {"a": 3.084, "c": 14.643}, "sites": [["Ta", "1a", 0, 0, 0], ["Rh", "1d", 0.5, 0.5, 0.5], ["Rh", "2h", 0.5, 0.5, 0.1026], ["Rh", "2h", 0.5, 0.5, 0.3022], ["Zn", "2g", 0, 0, 0.2104], ["Zn", "2g", 0, 0, 0.4027]], "relaxed_in": "r²SCAN", "starting_structure": "a calculated one from the Alexandria database"}, "values": {"mean_charges_e": {"Ta": 1.51, "Rh": -0.65, "Zn": 0.43}, "charges_of_unlike_sites_e": {"Rh1": -0.47, "Rh2": -0.88, "Rh3": -0.5, "Zn1": 0.4, "Zn2": 0.46}, "mean_basin_volumes_Å3": {"Ta": 12.2, "Rh": 16.7, "Zn": 10.9}}, "ground_state": {"method": "r²SCAN", "program": "our DFT code", "energy_above_hull_meV_per_atom": 94, "magnetic_order": "none"}, "run_times": {"this_property": ["Our DFT code, r²SCAN single point with Bader charges (10 atoms, 676 k-points): 29 s on 4 vCPUs (Intel Xeon)."]}}